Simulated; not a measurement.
{"formula": "GaAlP2", "space_group": "I-42d", "property": "surface energy and band edges", "of": {"face": "(0 0 1)", "termination": "half a plane of P, with GaAl at 1.37 Å beneath it as cut"}, "method": {"name": "r²SCAN on a slab, with HSE06 for the band edges that are marked so", "program": "dft", "known_error": "In our tests on ten faces, ionisation energies were on average 0.4 eV off in HSE06 and 0.8 in r²SCAN, and up to 1.1 and 1.7 too low (MgO), and seven faces' affinities 0.3 and 0.4 eV off on average, and up to 0.9 and 1.2; the surface energy is untested."}, "notes": ["The band edges are the crystal's own, and leave out the face's states in the gap.", "The cut leaves half of one plane on each side, and a face that ends in a whole plane can have very different values.", "The cut breaks 6.7 Al–P (2.37 Å) and 6.7 Ga–P (2.37 Å) bonds per nm², for the two new faces together.", "The slab is bare and stoichiometric. A learned potential (PET-OMat) chose its cut and starting positions, from which r²SCAN relaxed it, with its middle held. A reconstruction may have been missed.", "The remaining notes are on the crystal's structure and ground state.", "The gap in r²SCAN is typically 20 to 30% too narrow, by our tests."], "caution": "Some of these results are doubtful; see the notes after them.", "values": {"surface_energy_J_per_m2": 1.37, "ionisation_energy_eV": 5.88, "electron_affinity_eV": 3.96, "ionisation_energy_hse06_eV": 6.13, "electron_affinity_hse06_eV": 3.85, "gap_at_face_eV": 1.15, "filled_surface_states_above_valence_top_eV": 0.4, "empty_surface_states_below_conduction_bottom_eV": 0.36, "tensile_surface_stress_averaged_over_directions_N_per_m": 1.4, "outer_atoms_move_out_from_slab_middle_A": {"P": 0.0}}, "structure": {"cell": {"a": 5.465, "c": 10.935}, "sites": [["Ga", "4a", 0, 0, 0], ["Al", "4b", 0, 0, 0.5], ["P", "8d", 0.2496, 0.25, 0.125]], "relaxed_in": "r²SCAN", "starting_structure": "a calculated one from the Alexandria database", "slab": {"atoms": 64, "thickness_A": 21.9, "surface_cell": {"a": 5.47, "b": 10.93, "gamma": 90.0}}}, "ground_state": {"method": "r²SCAN", "program": "dft", "energy_above_hull_meV_per_atom": 4, "magnetic_order": "none"}, "notes_on_the_results": {"notes": ["Relaxing forms new P–P bonds of 2.27 Å.", "It moves Ga atoms by up to 1.2 Å, so the values are of a face that has rearranged, and may no longer end as it was cut."]}, "run_times": {"this_property": ["The learned potential PET-OMat, first guess at the structure, which DFT may not use (8 atoms): 6 s on 4 vCPUs (Intel Xeon).", "The learned potential PET-OMat, screening and relaxations of candidate slabs, 4 runs (at most 128 atoms): from 22 s (1 face) to 4.3 min (13 faces) on 16 vCPUs (Intel Xeon), summing to 6.2 min.", "r²SCAN relaxation in a fixed cell, 6 runs (cell with vacuum): from 13 s (24 atoms, 9 k-points, 4 steps) to 55 s (80 atoms, 6 k-points, 6 steps) on 16 vCPUs (AMD EPYC), summing to 3.2 min.", "r²SCAN single point, 6 runs: from 8 s (8 atoms, 63 k-points) to 25 s (24 atoms, 9 k-points, cell with vacuum) on 4 vCPUs (AMD EPYC), summing to 1.7 min.", "r²SCAN single point, 6 runs (cell with vacuum): from 19 s (40 atoms, 9 k-points) to 42 s (80 atoms, 8 k-points) on 16 vCPUs (AMD EPYC), summing to 2.7 min.", "r²SCAN single point with band energies, 3 runs (cell with vacuum): from 50 s (40 atoms, 9 k-points, bands at 20 k-points) to 1.9 min (80 atoms, 8 k-points, bands at 18 k-points) on 16 vCPUs (AMD EPYC), summing to 3.9 min.", "r²SCAN single point with band energies (8 atoms, 75 k-points, bands at 1 k-point): 6 s on 4 vCPUs (AMD EPYC).", "HSE06 single point with band energies (8 atoms, 75 k-points, bands at 3 k-points): 11 s on 16 vCPUs (AMD EPYC).", "HSE06 single point, 3 runs (cell with vacuum): from 79 s (24 atoms, 4 k-points) to 16 min (48 atoms, 6 k-points) on 16 vCPUs (AMD EPYC), summing to 25 min.", "Together these used 11 vCPU-hours.", "These runs were for 3 cuts of its faces together."]}}